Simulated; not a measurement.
{"formula": "Rb3MnF5", "space_group": "I4/mcm", "property": "vacancy", "of": {"defect": "F vacancy", "site": ["F", "16l", 0.1462, 0.6462, 0.3473], "charge": 0}, "method": {"name": "r²SCAN+U (U = 1.7 eV on Mn) supercell, relaxed in a fixed cell", "program": "dft", "known_error": ""}, "notes": ["It is in an antiferromagnetic supercell of 72 atoms that repeats every 10.5 Å.", "With a U, the energy of elemental F has a shift that is fitted to measured formation enthalpies.", "In the compound the chemical potential of F is at most its element's, and wherever it is lower, the vacancy costs less by as much.", "Only the neutral defect was calculated, though in a crystal with a gap a charged one may cost less.", "An element's sites are numbered in the order in which the structure lists them.", "The remaining notes are on the crystal's structure and ground state.", "In our tests on five chlorides and bromides, the gap in r²SCAN with a U was up to 1.5 eV too narrow. We have tested no fluoride, whose gap may be several eV too narrow.", "r²SCAN+U can choose the wrong magnetic order, or give one to a crystal that really has none."], "values": {"formation_energy_with_its_atom_put_in_its_element_eV": 5.57, "element_as": "F₂'s fitted energy", "change_of_net_moment_muB": 1.0}, "structure": {"cell": {"a": 7.451, "c": 12.648}, "sites": [["Rb", "4a", 0, 0, 0.25], ["Rb", "8h", 0.1715, 0.6715, 0], ["Mn", "4b", 0, 0.5, 0.25], ["F", "4c", 0, 0, 0], ["F", "16l", 0.1462, 0.6462, 0.3473]], "relaxed_in": "r²SCAN+U (U = 1.7 eV on Mn)", "starting_structure": "a calculated one from the Open Quantum Materials Database"}, "ground_state": {"method": "r²SCAN+U", "program": "dft", "energy_above_hull_meV_per_atom": 84, "magnetic_order": "antiferromagnetic"}, "notes_on_the_results": {"notes": ["Of the sites that DFT relaxed, the cheapest is F2.", "Relaxing moves the nearest atom, Mn, by 0.29 Å inwards.", "The crystal's gap in r²SCAN+U is 4.28 eV, and the vacancy leaves 1.0 electrons in it, about 2.2 eV above the valence band.", "Taken as a simple anion's, the vacancy frees one electron. A U can hold it on single atoms, so relaxations were started with it on chosen atoms, and with none chosen. In the lowest, no single atom with a U takes up much of it. Every start ended in that state. Other placements may be lower.", "The vacancy is set against the supercell relaxed without it, which lies 0.02 eV under the undistorted crystal. A learned potential (PET-OMat) gave DFT its first guesses. It finds the crystal itself ready to distort, as DFT does, so it didn't look for other minima, and one may be lower. Also relaxed: F1, 0.35 eV higher (its largest move is F's 0.48 Å and its highest filled level lies about 4.4 eV above the valence band)."]}, "run_times": {"this_property": ["The learned potential PET-OMat, relaxations of a supercell with a vacancy (71 atoms, 2 defect positions): 68 s on 16 vCPUs (Intel Xeon).", "r²SCAN+U relaxation in a fixed cell, 6 runs (4 k-points, spin-polarised): from 1.7 min (71 atoms, 10 steps) to 3.2 min (71 atoms, 13 steps) on 16 vCPUs, summing to 16 min.", "r²SCAN+U single point, 2 runs (18 atoms, spin-polarised): 22 s (16 k-points) and 68 s (108 k-points) on 4 vCPUs (Intel Xeon).", "r²SCAN+U single point, 2 runs (3×3×3 k-mesh, spin-polarised): 64 s (72 atoms) and 2.8 min (71 atoms) on 16 vCPUs.", "Together these used 5.6 vCPU-hours.", "Its runs, timed or not, include those on the perfect crystal, but not any shared ones behind its element's energy."]}}